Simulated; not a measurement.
{"formula": "Ca2Ta2O6F", "space_group": "Fd-3m", "property": "electron–phonon coupling and superconductivity", "method": {"name": "An attempt at harmonic phonons and their coupling to the electrons by linear response in r²SCAN, without spin–orbit coupling", "program": "dft", "known_error": "In our tests, several metals that have been made had an imaginary phonon in PBEsol, and of the 48 that didn't, three had one in r²SCAN."}, "notes": ["The run wasn't on the structure given, but on the one to which it relaxes again in r²SCAN without moments.", "The remaining notes are on the crystal's structure and ground state.", "Without a U, r²SCAN can turn an insulating oxide or halide with moments into a metal.", "r²SCAN can give a metal moments that are too large, or that the real one lacks, and can choose the wrong order."], "caution": "The crystal's structure or ground state is in some doubt; see the notes after the results.", "structure": {"origin_choice": 2, "cell": {"a": 10.333}, "sites": [["Ca", "16c", 0, 0, 0], ["Ta", "16d", 0.5, 0.5, 0.5], ["O", "48f", 0.4166, 0.125, 0.125], ["F", "8a", 0.125, 0.125, 0.125]], "relaxed_in": "r²SCAN", "starting_structure": "a measured one from the Crystallography Open Database"}, "values": {"electron_phonon_coupling_lambda": null, "superconducting_temperature_K": null}, "ground_state": {"method": "r²SCAN", "program": "dft", "energy_above_hull_meV_per_atom": 77, "magnetic_order": "ferromagnetic"}, "notes_on_the_results": {"notes": ["No value is given. The ground state has moments, which a run in PBEsol didn't keep, and this calculation is of the crystal without them.", "In r²SCAN it has an imaginary harmonic phonon, of 78.1i meV at Γ. The crystal may distort, or be held by its atoms' own motion, or the functional may be wrong. In that phonon, O has 95% of the atoms' mean square displacement. Of the mean square motion between O and its nearest neighbours (Ta), 4% is along the bonds and the rest across them.", "The remaining notes are on the crystal's structure and ground state.", "The Ta ions lie on a symmetry axis and, by a rough count from the net moment, may have their d level partly filled, and no run started from a Jahn–Teller distortion that alternates from ion to ion. So r²SCAN could have missed a gap that needs such a distortion, or an order of the orbitals or charges."]}, "run_times": {"this_property": ["r²SCAN single point, 2 runs (22 atoms): 6 s (4×4×4 k-mesh) and 13 s (7×7×7 k-mesh) on 4 vCPUs (Intel Xeon).", "r²SCAN relaxation (22 atoms, 5×5×5 k-mesh, 5 steps): 15 s on 16 vCPUs (Intel Xeon).", "r²SCAN DFPT electron–phonon coupling with its ground state, Boltzmann resistivity and Eliashberg equations, stopped early after an imaginary phonon (22 atoms, 4×4×4 k-mesh, 2×2×2 q-mesh): 3.3 min on 60 vCPUs (Intel Xeon).", "Together these used 3.4 vCPU-hours."]}}